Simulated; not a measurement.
{"formula": "GaRh5S8", "space_group": "F-43m", "property": "orbital make-up of the electronic states", "method": {"name": "r²SCAN, with Löwdin's projections of the states", "program": "our DFT code", "known_error": "In our tests on 61 crystals, our DFT code and VASP agreed within 0.05 eV on a centre and 1 point on a share nine times in ten, but another choice of orbitals often changes a share by 10 to 60% of itself, and typically moves a centre by 0.1 eV, or by 0.3 for an early metal's d and 0.7 for a metal's p."}, "notes": ["Our DFT code projects the states on free atoms' orbitals, made orthogonal by Löwdin's method, and our own script averages over energy, so counts and shares are approximate.", "A shell's centre is the mean energy of the middle 80% of its filled states, over all its element's atoms, and its marks are the means around their 10% and 90% points. Its count includes its share of the bonds, so a formally empty shell has one too.", "Energies are from the Fermi level, and states are counted down to −12 eV, or −17 for Ga 4s, Ga 4p and S 3p. A shell may have gaps between its marks, so its centre is a mean and needn't be a level. Weight in a distant band can pull a mark far out, and the centre too.", "Densities of states are of both spins, and are converged to about 5%, except beside narrow peaks and in dips. Those at the Fermi level are averaged over about 0.1 eV, so beside a steep edge they take in its tail.", "The rest of the states lies in shells that aren't named, such as most elements' outer s, or in no orbital, as between the atoms. Most metals' empty p shells aren't projected on, so their neighbours' counts and shares take in part of that weight.", "The remaining notes are on the crystal's structure and ground state.", "r²SCAN can give a metal moments that are too large, or that the real one lacks, and can choose the wrong order."], "caution": "The crystal's structure or ground state is in some doubt; see the notes after the results.", "structure": {"cell": {"a": 9.908}, "sites": [["Ga", "4a", 0, 0, 0], ["Rh", "4c", 0.25, 0.25, 0.25], ["Rh", "16e", 0.6225, 0.6225, 0.6225], ["S", "16e", 0.3854, 0.3854, 0.3854], ["S", "16e", 0.8644, 0.8644, 0.8644]], "relaxed_in": "r²SCAN", "starting_structure": "a calculated one from the Alexandria database"}, "values": {"filled_shells": {"Ga 4s": {"electrons_per_atom": 1.0, "centre_eV": -8.36, "lower_mark_eV": -14.6, "upper_mark_eV": -3.2}, "Ga 4p": {"electrons_per_atom": 1.7, "centre_eV": null, "lower_mark_eV": null, "upper_mark_eV": -1.6}, "Rh 4d": {"electrons_per_atom": 7.9, "centre_eV": -2.96, "lower_mark_eV": -5.8, "upper_mark_eV": -1.0}, "S 3p": {"electrons_per_atom": 4.4, "centre_eV": -4.47, "lower_mark_eV": -6.7, "upper_mark_eV": -1.3}}, "mean_states_per_eV_per_atom_in_ranges_from_the_fermi_level": {"−1.5 to 0 eV": 0.54, "−0.3 to 0 eV": 0.41, "0 to 0.3 eV": 0.36, "0 to 1.5 eV": 0.32}, "shares_at_the_fermi_level_percent": {"Rh 4d": 58, "S 3p": 31, "Ga 4p": 2, "the rest": 10}}, "ground_state": {"method": "r²SCAN", "program": "our DFT code", "energy_above_hull_meV_per_atom": 51, "magnetic_order": "ferromagnetic"}, "notes_on_the_results": {"notes": ["Part of Ga 4p lies far down, among the s bands, which pull its lower mark down to −14.2 eV, and can pull its centre too, which comes out at −7.06 eV, so neither is given as a value.", "Within 1.5 eV of the Fermi level the density of states, per eV and atom and averaged over about 0.1 eV, is highest (1.15) at the lower end of that range. Within 1.5 eV of the Fermi level it is lowest (0.015) at +0.60 eV.", "The remaining notes are on the crystal's structure and ground state.", "A distortion to a lower symmetry strains the crystal by up to 1.2% and shifts atoms by up to 0.04 Å, which is averaged out in the structure that is given.", "The ground state leaves out spin–orbit coupling, which is strong on Rh, and can change or remove the moments, and with them the order and any gap."]}, "run_times": {"this_property": ["Our DFT code, r²SCAN single point with density of states (14 atoms, 7×7×7 k-mesh, 13×13×13 k-mesh for the density of states, spin-polarised): 86 s on 16 vCPUs (AMD EPYC)."]}}